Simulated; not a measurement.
{"formula": "Sr2Zn4AlSi3", "space_group": "P-4m2", "property": "surface energy and work function", "of": {"face": "(0 0 1)", "terminations": ["Sr, with Si at 1.19 Å beneath it as cut", "Zn, with AlSi at 1.49 Å beneath it as cut"]}, "method": {"name": "r²SCAN on a slab", "program": "dft", "known_error": "In our r²SCAN tests, work functions were 0.2 eV too low on average and up to 0.7 (37 faces of 16 crystals), and five elements' mean surface energies within 21% of measurement; compounds' are untested."}, "notes": ["The surface stress is rough: in our test on one face of a metal, it went from 0.8 to 1.9 N/m with the mesh and the thickness.", "The cut breaks 22.3 Sr–Zn (3.25 Å), 11.1 Sr–Al (3.47 Å), 11.1 Sr–Si (3.47 Å) and 5.6 Zn–Si (2.46 Å) bonds per nm², for the two new faces together.", "The slab's two sides differ, so its energy and stress are their means, and any pair of numbers is in the order of the terminations.", "The slab is bare and stoichiometric. A learned potential (PET-OMat) chose its cut and starting positions, from which r²SCAN relaxed it, with its middle held. A reconstruction may have been missed, and no other thickness was tried."], "values": {"mean_surface_energy_J_per_m2": 1.1, "work_function_eV": [1.97, 3.69], "mean_tensile_surface_stress_averaged_over_directions_N_per_m": 0.1, "outer_atoms_move_out_from_slab_middle_A": [{"Sr": -0.15}, {"Zn": -0.22}]}, "structure": {"cell": {"a": 4.236, "c": 10.713}, "sites": [["Sr", "2g", 0, 0.5, 0.2431], ["Zn", "1a", 0, 0, 0], ["Zn", "1b", 0.5, 0.5, 0], ["Zn", "2g", 0, 0.5, 0.6387], ["Al", "1c", 0.5, 0.5, 0.5], ["Si", "1d", 0, 0, 0.5], ["Si", "2g", 0, 0.5, 0.8683]], "relaxed_in": "r²SCAN", "starting_structure": "a calculated one from the Alexandria database", "slab": {"atoms": 10, "thickness_A": 10.7, "surface_cell": {"a": 4.24, "b": 4.24, "gamma": 90.0}}}, "ground_state": {"method": "r²SCAN", "program": "dft", "energy_above_hull_meV_per_atom": 17, "magnetic_order": "none"}, "notes_on_the_results": {"notes": ["Another cut of this face gives 1.3 J/m², as the mean of its two sides."]}, "run_times": {"this_property": ["The learned potential PET-OMat, first guess at the structure, which DFT may not use (10 atoms): 31 s on 4 vCPUs (AMD EPYC).", "The learned potential PET-OMat, screening and relaxations of candidate slabs, 3 runs (at most 112 atoms): from 24 s (1 face) to 6.6 min (13 faces) on 16 vCPUs (AMD EPYC), summing to 7.6 min.", "r²SCAN relaxation in a fixed cell, 4 runs (cell with vacuum): from 12 s (10 atoms, 81 k-points, 4 steps) to 78 s (30 atoms, 36 k-points, 5 steps) on 16 vCPUs, summing to 3.0 min.", "r²SCAN single point, 7 runs: from 7 s (10 atoms, 1,183 k-points) to 87 s (40 atoms, 50 k-points, cell with vacuum) on 16 vCPUs, summing to 5.0 min.", "r²SCAN single point (10 atoms, 169 k-points, cell with vacuum): 46 s on 4 vCPUs (Intel Xeon).", "Together these used 4.2 vCPU-hours.", "These runs were for 4 cuts of its faces together."]}}